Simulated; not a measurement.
{"material": "Ga0.75Sc0.25N with O on 12.5% of the anion sites and compensating vacancies on 4.17% of the cation sites, stress-free", "series": ["Wurtzites with 6 O on anion sites and 2 cation vacancies, in a cell of 48 formula units, stress-free: the host changes", "Ga0.75Sc0.25N with 3n O on anion sites and n cation vacancies, in a cell of 48 formula units, stress-free: the number n changes"], "method": "Plane-wave PAW DFT in our DFT code, with static nuclei, in a neutral periodic cell of 48 formula units, Ga34Sc12N42O6. Structures were searched with the learned potential PET-MAD, which also proposed the steps, and relaxed on r²SCAN+rVV10's forces at the k-point (¼, ¼, ¼). Values in r²SCAN, PBEsol and LDA are each relaxed again in that functional, on its own lattice, and HSE06's are single points on the r²SCAN+rVV10 structures. Energies, gaps and charges are taken on four k-points that include Γ, after a search for lower electronic states, which also tries spin in the main method, and in the others if the gap is narrow. A gap is between the last filled and the first empty level there, a defect's included. The smooth cutoff is centred at 570 eV, or 510 eV in HSE06. The cell's size and c/a are free, and it keeps its hexagonal shape. The cations are in one fixed quasi-random arrangement. Coordinations are Hoppe's effective ones, with their weighted bond lengths. The dopants' and vacancies' sites aren't searched again in the reversed state, so it can differ in energy. Uniform reversal is a climbing elastic band on which the columns of atoms along c are held in step. The atoms are otherwise free. A barrier is its top over the starting state. That top wasn't tested for a second unstable direction, so a lower way may lie beside it. The polarisation is half the charge that a reversal moves along c, by Berry phases. Those phases, and the images' and the reversed state's energies, are at (¼, ¼, ¼). The steepest slope is the field along c at which the band's own path would run downhill throughout. Nothing is relaxed in a field, so it only estimates the intrinsic coercive field. Real films switch by nuclei and moving walls, at lower fields. The free path holds no atoms, and its barrier depends on the cell's size. It was searched with PET-MAD, on which its way between the saddles rests. The other methods have only the saddle that is highest in the main one.", "known_errors": ["The checks against measurements give mean differences, for r²SCAN+rVV10 unless another method is named. Our marks were set beforehand. A value's is in brackets, and changes between compositions or stresses have to be within 50% of their size, with 80% going the right way.", "The polarisation, against the remanent one of AlScN, AlBN, AlYN, AlGdN, GaScN and ZnMgO films: 7% off on 15 values (mark 10%); the changes are 37% off; 6 of 6 go the right way. This met our marks.", "The steepest slope of a uniform reversal's energy against its polarisation, in stress-free cells, against alloy films' coercive fields: 4.0 times as large on 9 values (mark 50%). This missed our marks. In clamped AlScN it's 6 times. Films switch by nuclei and moving walls.", "That slope's relative changes, against those of coercive fields: the changes are 39% off; 12 of 14 go the right way. This met our marks.", "Barriers have no measured values. Other dopants weren't checked, nor the effects of vacancies.", "VASP's r²SCAN+rVV10 differs by 1% on 6 barriers (of 228 meV per formula unit on average).", "In undoped crystals, on 24 barriers (of 409 meV per formula unit on average), the differences from the RPA are 3% for r²SCAN+rVV10, 4% for r²SCAN, 8% for PBEsol, 4% for LDA and 2% for HSE06.", "The free path is searched twice, the second time harder, and the lower sound one is kept. ", "Our DFT code warns that the Berry phases' mesh is coarse, but 2×2×4 k-points changed 7 polarisations by 0.2% at most.", "Another quasi-random arrangement of the dopants changed 12 uniform barriers by 4% on average, and 19 meV per formula unit at most."], "starting_state": {"r²SCAN+rVV10": {"a_A": 3.281, "c_A": 5.162, "c_over_a": 1.573, "mean_u": 0.391, "least_and_most_buckling_of_a_column_A": [0.07, 0.66], "volume_per_cation_site_A3": 24.06, "by_element": {"Ga": {"coordination": 4.0, "bond_A": 1.943, "bader_charge_e": 1.68}, "Sc": {"coordination": 4.1, "bond_A": 2.076, "bader_charge_e": 1.91}, "N": {"coordination": 3.8, "bond_A": 1.971, "bader_charge_e": -1.71}, "O": {"coordination": 2.9, "bond_A": 1.944, "bader_charge_e": -1.36}}}, "gap_eV": {"r²SCAN+rVV10": 2.49, "HSE06": 3.32}}, "uniform_reversal": {"by the layered hexagonal structure": {"motion": "Each buckled layer flattens, and buckles the other way.", "barrier_meV_per_formula_unit": {"r²SCAN+rVV10": 235.8, "r²SCAN": 247.5, "PBEsol": 219.8, "LDA": 221.5, "HSE06": 248.3}, "polarisation_uC_per_cm2": {"r²SCAN+rVV10": 109.6, "r²SCAN": 109.5, "PBEsol": 109.8, "LDA": 111.6}, "steepest_slope_as_a_field_there_and_back_MV_per_cm": {"r²SCAN+rVV10": [26.0, 25.5], "r²SCAN": [27.2, 26.7], "PBEsol": [24.4, 24.0], "LDA": [24.8, 24.4]}, "reversed_state's_energy_meV_per_formula_unit": {"r²SCAN+rVV10": 7.5, "r²SCAN": 7.2, "PBEsol": 6.4, "LDA": 6.8}, "r²SCAN+rVV10": {"anions'_mean_travel_against_the_cations_A": 1.147, "effective_charge_of_an_anion_over_that_travel_e": -2.87, "images": {"charge_switched_uC_per_cm2": [0.0, 5.2, 13.1, 24.7, 42.8, 71.6, 110.4, 149.6, 177.8, 195.6, 206.9, 214.5, 219.3], "energy_meV_per_formula_unit": [0.0, 8.9, 36.1, 81.2, 141.5, 205.3, 235.8, 205.1, 143.2, 85.2, 42.1, 16.1, 7.5], "largest_force_left_eV_per_A": 0.03}}, "top": {"r²SCAN+rVV10": {"a_A": 3.428, "c_A": 4.517, "c_over_a": 1.318, "mean_u": 0.5008, "least_and_most_buckling_of_a_column_A": [-0.01, 0.02], "volume_per_cation_site_A3": 22.98, "by_element": {"Ga": {"coordination": 4.0, "bond_A": 1.981, "bader_charge_e": 1.71}, "Sc": {"coordination": 4.7, "bond_A": 2.111, "bader_charge_e": 1.92}, "N": {"coordination": 4.0, "bond_A": 2.011, "bader_charge_e": -1.74}, "O": {"coordination": 3.4, "bond_A": 2.013, "bader_charge_e": -1.37}}}, "gap_eV": {"r²SCAN+rVV10": 2.12, "HSE06": 2.91}}}}, "lowest_free_path_found": {"search": "PET-MAD relaxed 10 paths, towards 1 reversed state. The one that was kept, by its r²SCAN+rVV10 top, began as the route by the layered hexagonal structure, taken by single columns. It has 20 high summits in PET-MAD, of which r²SCAN+rVV10 refined 1.", "barrier_meV_per_formula_unit": {"r²SCAN+rVV10": 82.5, "r²SCAN": 77.5, "PBEsol": 76.5, "LDA": 82.4, "HSE06": 73.5}, "r²SCAN+rVV10": {"barrier_eV_per_cell": 3.96, "barrier_over_the_lowest_uniform_one": 0.35, "columns_at_the_top": {"under a fifth of the way": 14, "on their way": 2, "over four fifths of the way": 8}}, "top": {"r²SCAN+rVV10": {"a_A": 3.287, "c_A": 5.25, "c_over_a": 1.597, "mean_u": 0.4786, "least_and_most_buckling_of_a_column_A": [-0.71, 0.7], "volume_per_cation_site_A3": 24.57, "by_element": {"Ga": {"coordination": 3.9, "bond_A": 1.939, "bader_charge_e": 1.68}, "Sc": {"coordination": 4.1, "bond_A": 2.078, "bader_charge_e": 1.92}, "N": {"coordination": 3.8, "bond_A": 1.968, "bader_charge_e": -1.72}, "O": {"coordination": 2.9, "bond_A": 1.937, "bader_charge_e": -1.35}}}, "gap_eV": {"r²SCAN+rVV10": 2.56, "HSE06": 3.41}}}, "changes": {"from": "GaN with Sc on 25% of the cation sites, stress-free", "the barrier to uniform reversal by the layered hexagonal structure, in meV per formula unit": {"r²SCAN+rVV10": -32.4, "r²SCAN": -31.3, "PBEsol": -28.5, "LDA": -30.6, "HSE06": -27.8, "methods_agree_on_the_sign": "yes"}, "the barrier on the lowest free path found, in meV per formula unit": {"r²SCAN+rVV10": -12.9, "r²SCAN": -13.2, "PBEsol": -12.2, "LDA": -12.0, "HSE06": -14.6, "methods_agree_on_the_sign": "yes"}, "the polarisation that reverses by the layered hexagonal structure, in μC/cm²": {"r²SCAN+rVV10": -11.8, "r²SCAN": -11.6, "PBEsol": -11.7, "LDA": -12.1, "methods_agree_on_the_sign": "yes"}}, "r²SCAN+rVV10_structure_at_the_top_by_the_layered_hexagonal_structure": {"cell_A": [[10.284, 0.0, 0.0], [0.0, 11.875, 0.0], [0.0, 0.0, 9.033]], "fractional_positions": {"Ga": "0.9984 0.0044 0.9692; 0.1624 0.2518 0.9740; 0.9950 0.1640 0.2220; 0.1613 0.4200 0.2221; 0.9925 0.0072 0.4727; 0.1639 0.2487 0.4652; 0.9953 0.1700 0.7199; 0.1560 0.4167 0.7185; 0.9971 0.5004 0.9722; 0.0071 0.6715 0.2345; 0.1537 0.9100 0.2258; 0.9923 0.4934 0.4698; 0.0019 0.6687 0.7097; 0.1624 0.9149 0.7154; 0.4998 0.4182 0.2214; 0.5018 0.2460 0.4691; 0.3301 0.5005 0.9688; 0.5025 0.7451 0.9691; 0.5074 0.9128 0.2198; 0.5151 0.7527 0.4731; 0.5007 0.9170 0.7221; 0.8354 0.2507 0.9729; 0.6751 0.1608 0.2185; 0.6700 0.9991 0.4726; 0.8296 0.2481 0.4710; 0.6696 0.1650 0.7276; 0.8358 0.4174 0.7216; 0.6686 0.5036 0.9713; 0.8387 0.7476 0.9703; 0.8395 0.9175 0.2242; 0.6689 0.4981 0.4727; 0.8331 0.7525 0.4724; 0.6769 0.6705 0.7199; 0.8375 0.9168 0.7186", "Sc": "0.1569 0.7513 0.9700; 0.3268 0.0024 0.9830; 0.4964 0.2494 0.9858; 0.3338 0.0057 0.4590; 0.3268 0.1708 0.7222; 0.5062 0.4165 0.7254; 0.3321 0.6688 0.2283; 0.3310 0.4889 0.4701; 0.3304 0.6718 0.7111; 0.6726 0.9941 0.9705; 0.8336 0.4140 0.2217; 0.6734 0.6688 0.2230", "N": "0.9994 0.0020 0.2287; 0.9975 0.1696 0.4665; 0.1521 0.4097 0.4621; 0.0007 0.0041 0.7142; 0.1494 0.2572 0.7230; 0.9975 0.1679 0.9762; 0.1625 0.4189 0.9796; 0.0037 0.5098 0.2301; 0.1620 0.7527 0.2143; 0.9979 0.5030 0.7129; 0.1577 0.7554 0.7279; 0.9891 0.6584 0.9688; 0.1541 0.9245 0.9790; 0.3326 0.1781 0.4799; 0.5107 0.4090 0.4731; 0.3307 0.9909 0.7177; 0.5109 0.2449 0.7327; 0.3213 0.1724 0.9610; 0.4990 0.4253 0.9738; 0.3319 0.4902 0.2254; 0.5035 0.7550 0.2288; 0.5098 0.9155 0.4661; 0.3208 0.4944 0.7143; 0.5133 0.7542 0.7144; 0.3392 0.6635 0.9693; 0.4988 0.9063 0.9770; 0.6710 0.9966 0.2225; 0.8337 0.2418 0.2249; 0.6650 0.1631 0.4658; 0.8286 0.4126 0.4738; 0.6691 0.9998 0.7220; 0.8309 0.2502 0.7198; 0.6767 0.1676 0.9807; 0.8346 0.4155 0.9705; 0.6593 0.4966 0.2190; 0.8480 0.7567 0.2339; 0.6724 0.6628 0.4729; 0.8342 0.9184 0.4751; 0.6789 0.5075 0.7260; 0.8391 0.7531 0.7100; 0.6719 0.6697 0.9709; 0.8461 0.9090 0.9688", "O": "0.1418 0.2600 0.2178; 0.9822 0.6550 0.4758; 0.1561 0.9374 0.4633; 0.3302 0.9760 0.2253; 0.5220 0.2571 0.2215; 0.3605 0.6589 0.4720"}}, "run_times": ["one route's r²SCAN+rVV10 relaxations and elastic bands in our DFT code, with starts and steps from PET-MAD (94 atoms): 635 s on 8 vCPUs (AMD EPYC).", "a search for paths with PET-MAD, and its r²SCAN+rVV10 saddles in our DFT code, 2 runs (94 atoms): 2,626 to 6,721 s each on 16 vCPUs (AMD EPYC).", "r²SCAN+rVV10 single points in our DFT code, with a search for lower electronic states and Bader charges (94 atoms): 525 s on 16 vCPUs (Intel Xeon).", "the phases, bands and saddle relaxed again in r²SCAN, in our DFT code, with steps from PET-MAD (94 atoms): 794 s on 8 vCPUs (AMD EPYC).", "r²SCAN single points in our DFT code, with a search for lower electronic states (94 atoms): 390 s on 16 vCPUs (AMD EPYC).", "the phases, bands and saddle relaxed again in PBEsol, in our DFT code, with steps from PET-MAD (94 atoms): 701 s on 8 vCPUs (AMD EPYC).", "PBEsol single points in our DFT code, with a search for lower electronic states (94 atoms): 43 s on 16 vCPUs (AMD EPYC).", "the phases, bands and saddle relaxed again in LDA, in our DFT code, with steps from PET-MAD (94 atoms): 616 s on 8 vCPUs (AMD EPYC).", "LDA single points in our DFT code, with a search for lower electronic states (94 atoms): 38 s on 16 vCPUs (AMD EPYC).", "HSE06 single points in our DFT code, with a search for lower electronic states (94 atoms): 46 s on one H200.", "r²SCAN+rVV10 single points in our DFT code, with a search for lower electronic states and Berry phases (94 atoms): 889 s on 16 vCPUs (Intel Xeon).", "r²SCAN single points in our DFT code, with a search for lower electronic states and Berry phases (94 atoms): 440 s on 16 vCPUs (AMD EPYC).", "PBEsol single points in our DFT code, with a search for lower electronic states and Berry phases (94 atoms): 116 s on 16 vCPUs (AMD EPYC).", "LDA single points in our DFT code, with a search for lower electronic states and Berry phases (94 atoms): 89 s on 16 vCPUs (AMD EPYC)."]}